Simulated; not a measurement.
{"formula": "CaVNiP2", "space_group": "I-4m2", "property": "magnetic moments under pressure", "method": {"name": "r²SCAN, from cells of slightly less and more volume with the shape and atoms relaxed, at 0 K", "program": "dft", "known_error": "In our tests of r²SCAN on three strongly magnetic metals, the net moment's fall with pressure was within 12% of the measured one in two of them, but three times too small in YFe₂, and in 29 crystals whose d ln m/d ln V was 1 or more, another meta-GGA found no magnetic order in half, and typically differed by a factor of two in the rest."}, "notes": ["The remaining notes are on the crystal's structure and ground state.", "r²SCAN can give a metal moments that are too large, or that the real one lacks, and can choose the wrong order."], "caution": "The crystal's structure or ground state is in some doubt; see the notes after the results.", "values": {"log_moment_slope_with_log_volume": 0.64, "hydrostatic_bulk_modulus_GPa": 61.6}, "structure": {"cell": {"a": 3.841, "c": 11.228}, "sites": [["Ca", "2a", 0, 0, 0], ["V", "2c", 0, 0.5, 0.25], ["Ni", "2d", 0, 0.5, 0.75], ["P", "4e", 0, 0, 0.3619]], "relaxed_in": "r²SCAN", "starting_structure": "a calculated one from the Alexandria database"}, "ground_state": {"method": "r²SCAN", "program": "dft", "energy_above_hull_meV_per_atom": 41, "magnetic_order": "ferromagnetic", "kind_of_order_is_decided_in_this_method": false}, "notes_on_the_results": {"notes": ["With 2% less and more volume (steps of 0.02 in ln V), and the shape and atoms relaxed, in the same magnetic order, the pressure changes by +1.21 and −1.26 GPa, which is a bulk modulus of 61.6 GPa. Each 1% of volume changes a by 0.08% and c by 0.84%.", "The integral of the spin density's size, which is 0.37 μB per atom, changes by −1.27% when squeezed and by +1.28% when stretched, so d ln m/d ln V is 0.64. The net moment changes by +0.006 and −0.004 μB per formula unit.", "The remaining notes are on the crystal's structure and ground state.", "The magnetic order is undecided, since the lowest states are too close to rank with confidence."]}, "run_times": {"this_property": ["r²SCAN relaxation in a fixed cell, 7 runs (5 atoms, 972 k-points, spin-polarised): from 7 s (2 steps) to 20 s (3 steps) on 16 vCPUs (AMD EPYC), summing to 89 s."]}}